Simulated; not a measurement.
{"formula": "Dy2Co3Ge5", "space_group": "C2/c", "property": "relaxed structure and formation energy", "method": {"name": "r²SCAN", "program": "our DFT code", "known_error": "On magnetic metals in our tests, it missed measured formation enthalpies by 0.08 eV per atom and volumes by 2% on average. Its competing phases and elements may have used any of our builds. Put on one zero, their energies agreed within 0.13 meV per atom in nine of ten, but about one magnetic run in fifty ended in another state."}, "notes": ["A learned potential took the relaxation's first steps, and DFT finished it. No distortion of lower symmetry was looked for, except any that an order of spins or orbitals brings, so the crystal may be unstable against one.", "The hull is built from a list of measured and predicted phases of these elements, in the same method. Most of those were relaxed by a learned potential and then loosely by DFT, which in a few left the potential's cell as it was.", "The states at the Fermi level are averaged over about 0.1 eV.", "A label such as Co1 counts that element's sites, in the structure's order.", "The formation energy is relative to hcp Dy (taken without spin, though weak 5d moments would lower that metal by about 20 meV per atom in r²SCAN with 4f frozen), ferromagnetic fcc Co (lower in r²SCAN than its usual form) and diamond Ge.", "Dy is calculated as trivalent, with its 4f electrons held in the core, so their moment and levels are left out. Its PAW file is pslibrary's, regenerated with an added f projector that was set by agreement with VASP.", "Holding 4f in the core leaves false steps in formation energy from one lanthanide to the next. The energy above the hull mostly cancels these steps. r²SCAN puts the magnetic metals Cr, Fe and Co too low in energy beside many of their compounds, so one that has been made can seem unstable, most of all where that element is among its competing phases. In our tests, the formation energies of CoSb, Co₂P, Zr₂Co, HfCo₂, FeGe, FeSi and Cr₃Si lay about 0.1 to 0.2 eV per atom above measured ones, but those of Pt's alloys with Cr or Fe (CrPt₃, FePt, FePt₃ and Fe₃Pt) lay about as far below. A frozen 4f shell overstates the lanthanides' contraction.", "r²SCAN can give a metal moments that are too large, or that the real one lacks, and can choose the wrong order."], "structure": {"cell": {"a": 11.025, "b": 11.672, "c": 5.729, "beta": 119.84}, "sites": [["Dy", "8f", 0.2344, 0.1371, 0.233], ["Co", "4e", 0, 0.5039, 0.25], ["Co", "8f", 0.1022, 0.1394, 0.6169], ["Ge", "4e", 0, 0.0066, 0.25], ["Ge", "4e", 0, 0.2688, 0.25], ["Ge", "4e", 0, 0.7208, 0.25], ["Ge", "8f", 0.1656, 0.406, 0.1698]], "relaxed_in": "r²SCAN", "before_relaxation": {"source": "a calculated one from the Materials Project", "space_group": "C2/c", "cell": {"a": 10.964, "b": 11.716, "c": 5.716, "beta": 119.54}, "sites": [["Dy", "8f", 0.2344, 0.1377, 0.2336], ["Co", "4e", 0, 0.5045, 0.25], ["Co", "8f", 0.099, 0.1396, 0.6201], ["Ge", "4e", 0, 0.0089, 0.25], ["Ge", "4e", 0, 0.2693, 0.25], ["Ge", "4e", 0, 0.7174, 0.25], ["Ge", "8f", 0.1675, 0.4062, 0.1723]]}}, "values": {"formation_energy_eV_per_atom": -0.541, "energy_above_hull_meV_per_atom": 0, "band_gap_eV": 0.0, "states_at_fermi_level_per_eV_per_atom": 0.44, "unenhanced_sommerfeld_coefficient_mJ_per_K2_per_mol_of_atoms": 1.05, "density_g_per_cm3": 8.98, "volume_Å3_per_atom": 15.99, "magnetic_order_without_4f_moments": "ferromagnetic", "kind_of_order_is_decided_in_this_method": true, "net_moment_without_4f_moments_μB_per_formula_unit": 1.01, "dimensions_of_bonding": 3, "is_polar": false, "nearest_neighbours_Å": {"Co–Ge": 2.28, "Dy–Ge": 2.86}, "neighbours": {"Dy": "10 Ge at 2.86 to 3.21 Å and 5 Co at 3.04 to 3.27 Å", "Co1": "6 Ge at 2.38 to 2.74 Å, 2 Co at 2.87 Å and 2 Dy at 3.27 Å", "Co2": "5 Ge at 2.28 to 2.39 Å and 4 Dy at 3.04 to 3.22 Å", "Ge1": "4 Co (2 at 2.37 and 2 at 2.39 Å), 3 Ge (2 at 2.87 and 1 at 3.06 Å) and 4 Dy (2 at 3.04 and 2 at 3.17 Å)", "Ge2": "3 Co (2 at 2.37 and 1 at 2.74 Å), 4 Ge (2 at 2.63 and 2 at 2.87 Å) and 4 Dy (2 at 3.05 and 2 at 3.15 Å) [1 more Ge at 3.06 Å]", "Ge3": "3 Co (2 at 2.32 and 1 at 2.53 Å), 4 Ge (2 at 2.63 and 2 at 2.87 Å) and 4 Dy (2 at 3.04 and 2 at 3.16 Å)", "Ge4": "3 Co (1 at 2.28, 1 at 2.38 and 1 at 2.42 Å), 2 Ge at 2.63 Å and 4 Dy at 2.86 to 3.21 Å"}, "shortest_distances_of_other_pairs_Å": {"Dy–Dy": 3.89}, "lowest_mixture_of_other_formulas": [{"formula": "DyCoGe3", "space_group": "Cmmm", "share_of_atoms": 0.5, "formation_energy_eV_per_atom": -0.508, "structure_is_by_analogy": true}, {"formula": "DyCo2Ge2", "space_group": "I4/mmm", "share_of_atoms": 0.5, "formation_energy_eV_per_atom": -0.565, "structure_is_from": "the Materials Project"}], "energy_above_that_mixture_meV_per_atom": -5}, "notes_on_the_results": {"notes": ["Another structure of this formula, one built by analogy with a form of Ce₂Co₃Ge₅, in space group Ibam, lies 1 meV per atom above the crystal, which counts as a tie, and has nearly the same volume.", "The relaxed crystal is itself among the listed phases, one from the Materials Project, and the Materials Project or the COD lists a sample in its space group."]}, "run_times": {"relaxation_and_ground_state": ["The learned potential PET-OMat, first guess at the structure, which DFT may not use (20 atoms): 8 s on 4 vCPUs (AMD EPYC).", "Our DFT code, r²SCAN single point (20 atoms, 32 k-points, spin-polarised): 36 s on 4 vCPUs (AMD EPYC).", "Our DFT code, r²SCAN single point, 14 runs: from 14 s (20 atoms, 144 k-points, light settings) to 11 min (80 atoms, 96 k-points, spin-polarised) on 16 vCPUs (AMD EPYC), summing to 24 min.", "Our DFT code, r²SCAN relaxation, 4 runs (spin-polarised): from 1.8 min (20 atoms, 288 k-points, 6 steps) to 15 min (40 atoms, 192 k-points, 6 steps) on 16 vCPUs (AMD EPYC), summing to 22 min.", "Our DFT code, r²SCAN relaxation (80 atoms, 96 k-points, spin-polarised, 9 steps): 18 min on 32 vCPUs (AMD EPYC).", "Our DFT code, r²SCAN single point with band energies (20 atoms, 384 k-points, bands at 217 k-points, spin-polarised): 2.1 min on 16 vCPUs (AMD EPYC).", "Together these used 23 vCPU-hours."]}}